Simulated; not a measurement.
{"formula": "Mg3Ni2Al", "space_group": "Fd-3m", "property": "electron–phonon coupling and superconductivity", "method": {"name": "Harmonic phonons and their coupling to the electrons by linear response in r²SCAN, without spin–orbit coupling, and then the isotropic Eliashberg equations, with an assumed μ* of 0.13, the conventional value (arXiv:cond-mat/9604124), which we take at the phonons' root mean square energy", "program": "dft", "known_error": "In our tests on 39 superconductors it gave 0.3 to 5.5 times the measured transition temperature, and typically 1.3 times, on 20 its λ was typically 1.5 times the value inferred from experiment, and a few metals that hardly superconduct, or don't, got transitions of up to 12 K."}, "notes": ["The mesh of phonons stands for a supercell 11 Å wide. The electrons' smearing of 0.4 eV, with which the phonons were calculated, can hide a weak charge-density wave. For the sums over the Fermi surface, the phonons and their coupling were interpolated onto a much denser mesh.", "A transition temperature of zero means that none was found down to 0.1 K."], "caution": "Some of these results are doubtful; see the notes after them.", "values": {"electron_phonon_coupling_lambda": 0.17, "lambda_by_the_element_that_moves": {"Mg": 0.07, "Ni": 0.08, "Al": 0.02}, "three_lowest_branches_share_of_lambda_percent": 7, "most_strongly_coupled_share_of_the_zone_that_gives_half_of_lambda_percent": 47, "superconducting_temperature_K": 0.0, "superconducting_temperature_at_other_mu_star_K": {"0.10": 0, "0.16": 0}, "superconducting_temperature_anisotropic_K": 0.0, "sommerfeld_coefficient_with_phonon_enhancement_mJ_per_K2_per_mol_of_formula_units": 6.4, "states_of_both_spins_at_fermi_level_per_eV_per_atom": 0.38, "plasma_energy_eV": 4.5, "root_mean_square_fermi_speed_1e6_m_per_s": 0.56, "coupling_weighted_logarithmic_mean_phonon_energy_meV": 22, "coupling_weighted_root_mean_square_phonon_energy_meV": 26, "lambda_times_mean_square_phonon_energy_meV2": 110, "phonon_energy_below_which_half_of_lambda_lies_meV": 22, "highest_phonon_energy_meV": 44}, "structure": {"origin_choice": 2, "cell": {"a": 11.43}, "sites": [["Mg", "48f", 0.43, 0.125, 0.125], ["Ni", "32e", 0.2051, 0.2051, 0.2051], ["Al", "16c", 0, 0, 0]], "relaxed_in": "r²SCAN", "starting_structure": "a guess, made by putting other elements into another crystal's structure, and relaxing or resizing it with learned potentials"}, "ground_state": {"method": "r²SCAN", "program": "dft", "energy_above_hull_meV_per_atom": 0, "magnetic_order": "none"}, "notes_on_the_results": {"notes": ["The density of states is averaged over much less than 0.1 eV, and a mean over that range differs from it.", "With an eighth of the points on the mesh for the Fermi surface, λ comes out 1% lower. The full mesh's density of states is within 3% of the converged one. The phonons' own mesh wasn't refined. At q = (0.5, 0.5, 0.5) in the reciprocal axes of the cell that is given, where a distortion would double the primitive cell, the phonons are merely interpolated, so an instability there could be missed."]}, "run_times": {"this_property": ["r²SCAN single point, 2 runs (24 atoms): 11 s (3×3×3 k-mesh) and 34 s (6×6×6 k-mesh) on 4 vCPUs (Intel Xeon).", "r²SCAN relaxation (24 atoms, 5×5×5 k-mesh, 2 steps): 4 s on 16 vCPUs (AMD EPYC).", "r²SCAN DFPT electron–phonon coupling with its ground state, Boltzmann resistivity and Eliashberg equations (24 atoms, 108 k-points, 4-point q-mesh, 2,048-point fine k- and q-mesh): 71 min on 60 vCPUs (Intel Xeon).", "Together these used 71 vCPU-hours."]}}